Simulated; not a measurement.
{"title": "Cl₂ breaking the Si–Si chain bond of (*Si)(*SiF)₂SiF, on Si(110), with one F on each top Si atom", "sort": "cleavage of a chain bond", "process": "chemical etching, by neutral molecules or atoms in a vacuum, with no ions, light or solvent", "equation": "(*Si)(*SiF)₂SiF + Cl₂(g) → (*Si)(*SiF)SiClF + *SiClF", "notation": "A star marks an atom that is bound to the rest of the solid, a dot a dangling bond, and (g) one molecule or atom in the gas.", "surface": "Si(110), with one F on each top Si atom. It was made from the H-ended face, with F in place of each H.", "molecules": ["Cl₂, chlorine"], "series": [{"series": "A molecule breaks one of a surface atom's bonds (the proton's relay: none; the surface: Si(110), with one F on each top Si atom; the site: 1; the bond: to *SiF (a chain bond); the atom's end groups: F; the atom's bonds to the solid: 3)", "what_changes": "the etchant", "here": "Cl₂"}, {"series": "A molecule breaks one of a surface atom's bonds (the etchant: Cl₂; the proton's relay: none; the atom's end groups: F; the atom's bonds to the solid: 3; the kind of bond: one to the solid)", "what_changes": "the surface and its site", "here": "Si(110), with one F on each top Si atom; site 1; (*Si)(*SiF)₂SiF; bond to *SiF (a chain bond)"}, {"series": "A molecule breaks one of a surface atom's bonds (the etchant: Cl₂; the proton's relay: none; the surface: Si(110), with one F on each top Si atom; the site: 1; the atom's end groups at first: F; the kind of bond: one to the solid; the earlier steps' gas: F₂)", "what_changes": "the number of earlier steps on that atom", "here": "0, (*Si)(*SiF)₂SiF, bond to *SiF (a chain bond)"}], "method": {"slab": "The slab was cut from the bulk crystal, with 5 atomic layers and an H-capped back. The lowest layer and its H are held. For this record DFT relaxed all but the 24 held atoms of the slab's 84 (Si₆₀H₁₂F₁₂), in a periodic cell of 11.53 by 10.87 Å at 90° (1.25 nm²) that is 25 Å high. The cell's sides and the held atoms' places were set beforehand, with our DFT code, another plane-wave PAW code.", "dft": "Plane-wave PAW DFT in VASP 6.6.1, with a cutoff of 500 eV, a 2×2 mesh of k-points shifted from Γ by 0.5 and 0.5 of a step, Gaussian smearing of 0.01 eV and a dipole correction. Each gas is one molecule in a box, at the same cutoff. The PAW datasets are VASP's Cl_h, F_GW_new, H_GW and Si, whose projectors are applied in real space on slabs. Structures were converged on r²SCAN+rVV10's own forces, to 0.03 eV/Å unless a doubt says otherwise, by our optimiser, in which a learned potential only chooses the next point. Each energy is then a single point from a fresh start, with its total moment held at a whole number. Where a closed shell on a slab had orbitals that polarise easily, or a narrow gap, a start with opposed moments was tried too, and a triplet if that won, if the gap was narrow or, in r²SCAN+rVV10, if one atom had filled and empty levels close together. A molecule with a small gap was tried at other total moments. Other methods began from r²SCAN+rVV10's moments, and on a slab kept an open shell's total. The lowest state is given, and that search can miss a lower one. The values in HSE06-D3(BJ), rev-vdW-DF2 and RPBE are such single points on r²SCAN+rVV10's structures, and not those methods' own minima or saddles. RPBE has no dispersion term, so can put a state that dispersion binds, as it does a large adsorbed molecule, far too high. The values on a finer k-mesh are single points on the same structures. Short launches in RPBE start each run, seed its spins, and print the charges of r²SCAN+rVV10's orbitals, which they then hold still. Their energies and forces, of which VASP can warn, aren't used. HSE06's exact exchange is on VASP's coarser grid (PRECFOCK = Fast), which by an estimate puts about 1% of such cases off by 0.02 to 0.05 eV, or over 10% of a small value.", "search": "Paths were searched with the potential PET-MAD (PET-MAD-S 1.6, learned from r²SCAN without spin), with D3(BJ) added. From 2 choices of reacting atoms it relaxed 96 poses with the bonds half made, tried to climb from 2 of them to saddles, and drove the bonds from 10 other starts, and found 3 paths, repeats included. 2 of the lowest paths were then tried in DFT. A path, or another reaction altogether, may exist. Beside those counts, a second search from 22 new starts, with another learned potential, offered DFT no further path. Paths that begin after some other reaction were refused. That was so for 3 of the first search's tries, so another reaction may come first. Products with no other broken bond were also sought from every side of the bond. In a further try DFT led the etchant to the bond along 1 open line, which PET-MAD had helped to choose. On a line, one of the etchant's atoms was held near points 0.2 Å apart while the rest relaxed roughly, and was then let go. Saddles were sought freely from the humps of any line that ended as asked. Of 1 start, none gave the step's new bonds with no other change, and none took the etchant to another atom or bond.", "zero_point_terms": "They are harmonic, from the vibrations of 10 atoms at and around the reacting bonds, with all the others held. DFT's are from central differences of 0.03 Å, which soften the turning of an X–H, so that a free H₂'s or HF's reads up to about 200i cm⁻¹. "}, "known_errors": ["Where 17 saddles from the same search were set against experiments, mostly for small molecules on silicon and metals, r²SCAN+rVV10's energy from the gas was off by 0.38 eV on average (70% of their mean size), and too low in 16. Against seven measured activation energies of eliminations from silanes, halodisilanes and germanes in the gas, r²SCAN+rVV10 with zero-point terms was off by 0.18 eV on average (8%), and missed our mark on the changes between like reactions (0.28 eV off, or about 100% of their mean size). On those molecules ωB97M-V (7%) and CCSD(T) (5%) met our marks. The highest step of one atom's removal didn't predict the measured activation energies of eight whole etches of Si and SiO₂, and missed our mark. Three of those, all by halogens or their atoms, had a stage for which no path to a stable product was found, and the other five were off by 0.8 eV on average (about 80%). These checks, and any counts of repeated searches, are from calculations in our DFT code, another code. The quickest 26 of 28 steps that were searched afresh in both codes had the same sort of outcome, though in one a search found only a part of the path. Their r²SCAN+rVV10 barriers and other energies differed by a mean 0.018 eV (under 2%), and by at most 0.05 eV but for two reaction energies (0.13 and 0.28 eV), whose searches probably found different products. The other 2 weren't compared.", "In a random 44 steps with a whole barrier, a harder search from another seed moved that by a mean 0.04 eV (3%), and lowered no highest saddle by over 0.05 eV, but in two it found only a barrier 0.3 or 0.5 eV (5 or 48%) higher. Of eight with a partial or stray path, it lowered one by 1.05 eV (75% of those barriers' mean). Of 11 with no barrier, it gave a saddle in one. ", "Energies are electronic ones, extrapolated to no smearing, with no zero-point, thermal or entropy terms and no spin–orbit coupling. They hold for this slab and coverage, and the slab's size wasn't varied for this case."], "doubts": ["In this step both of the molecule's halves form new bonds. A step in which one atom is taken and the rest escapes as a radical wasn't searched, and may be easier."], "reacting_bonds": {"mechanism_searched": "The reacting Si atom gains Cl, and the Si atom from which it parts gains Cl.", "where_the_product's_search_began": "directly", "bonds_to_form": ["Si49–Cl85", "Si58–Cl86"], "bonds_to_break": ["Cl85–Cl86", "Si49–Si58"]}, "outcome": "No path for this step was found, so the barrier is unknown. The search ended thus: “The etchant had already reacted where the path began.” The product is the lowest that a separate search with the potential found, relaxed by DFT. That was the first search's, and a lower one was then found.", "values": [{"quantity": "barrier", "definition": "No path was found.", "eV": null}, {"quantity": "adsorption energy", "definition": "The energy of the adsorbed complex less that of the reactants apart. It's negative where the gas binds, before it reacts. Only places near the reacting sites were searched.", "eV": {"r²SCAN+rVV10": -0.28, "HSE06-D3(BJ)": -0.22, "rev-vdW-DF2": -0.23, "RPBE": 0.22, "r²SCAN+rVV10 on a finer k-mesh": -0.28}, "agreement": "The slab's 3 methods with dispersion agree on the sign, and span 0.06 eV, or 21% of r²SCAN+rVV10's value. RPBE, without dispersion, has the opposite sign to r²SCAN+rVV10.", "zero_point_term_to_add_eV": {"r²SCAN+rVV10": 0.02}}, {"quantity": "reaction energy", "definition": "The energy of the surface after the step less that of the reactants apart. It's negative where the step releases energy.", "eV": {"r²SCAN+rVV10": -1.8, "HSE06-D3(BJ)": -1.55, "rev-vdW-DF2": -1.41, "RPBE": -0.09, "r²SCAN+rVV10 on a finer k-mesh": -1.82}, "agreement": "The slab's 3 methods with dispersion agree on the sign, and span 0.39 eV, or 22% of r²SCAN+rVV10's value. RPBE, without dispersion, has the same sign as r²SCAN+rVV10.", "zero_point_term_to_add_eV": {"r²SCAN+rVV10": 0.06}}, {"quantity": "reaction energy to the lowest product found", "definition": "The same equation's energy, to the lowest product of a separate search over sites and conformers, which a learned potential proposed and DFT relaxed. No path to that product was calculated. This case's series take this value. Its route or site: directly. In it Si49 is bonded to F73, Cl85, F82, Si56 and Si46; Si58 is bonded to F82, Cl86, Si51 and Si40; Cl85 is bonded to Si49; Cl86 is bonded to Si58. The lowest product also has Si49–F82 formed, which its energy includes.", "eV": {"r²SCAN+rVV10": -2.24, "HSE06-D3(BJ)": -2.04, "rev-vdW-DF2": -1.88, "RPBE": -0.67, "r²SCAN+rVV10 on a finer k-mesh": -2.26}, "agreement": "The slab's 3 methods with dispersion agree on the sign, and span 0.36 eV, or 16% of r²SCAN+rVV10's value. RPBE, without dispersion, has the same sign as r²SCAN+rVV10."}], "states": {"about": "All of these are r²SCAN+rVV10's, unless a key names another method. An atom's number is its place in the cell, and a bonded neighbour is any atom within about 1.3 times the sum of the covalent radii, which at a saddle can be a mere contact. Energies count from the surface before the step, with any arriving gas far away. A slab's gap and edges are those of the whole thin slab at its k-points, surface states and underside included, so they aren't the material's own. Those points omit Γ, so they can overstate even the slab's gap, and serve only to compare states. Where a molecule has no bound empty level, its LUMO is a state of its box. The dipole is the whole cell's, and is positive where its positive end is on top. Bader's charges are left out where their basins were doubtful, and on a slab with covalent bonds between like atoms, where their signs can mislead. Hirshfeld's are on another scale, and are usually several times smaller. ", "in_order": [{"state": "the surface before the step", "is": "a minimum", "lengths_Å": {"Si49–Si58": 2.35}, "bonded_neighbours_Å": {"Si49": "F73 1.60, Si56 2.35, Si58 2.35, Si46 2.36", "Si58": "F82 1.61, Si51 2.35, Si49 2.35, Si40 2.36"}, "hirshfeld_charges_e": {"Si49": 0.18, "Si58": 0.18}, "gap_eV": {"r²SCAN+rVV10": 2.0, "HSE06-D3(BJ)": 2.43}, "band_edges_from_the_vacuum_eV": {"r²SCAN+rVV10": {"highest_filled": -7.01, "lowest_empty": -5.02}, "HSE06-D3(BJ)": {"highest_filled": -7.38, "lowest_empty": -4.95}}, "dipole_e_Å": -1.21}, {"state": "the arriving gas", "is": "a molecule of Cl₂", "lengths_Å": {"Cl85–Cl86": 1.99}, "bonded_neighbours_Å": {"Cl85": "Cl86 1.99", "Cl86": "Cl85 1.99"}, "hirshfeld_charges_e": {"Cl85": 0.0, "Cl86": 0.0}, "homo_lumo_gap_eV": {"r²SCAN+rVV10": 3.5, "HSE06-D3(BJ)": 4.8}}, {"state": "the adsorbed complex", "is": "a minimum off the path, the lowest that was found with the gas whole, which may lie at another site", "energy_eV": -0.28, "lengths_Å": {"Cl85–Cl86": 1.99, "Cl85–Si49": 3.6, "Cl85–F82": 3.13}, "bonded_neighbours_Å": {"Si49": "F73 1.60, Si56 2.35, Si58 2.35, Si46 2.36", "F82": "Si58 1.60", "Cl85": "Cl86 1.99", "Cl86": "Cl85 1.99"}, "hirshfeld_charges_e": {"Si49": 0.16, "F82": -0.18, "Cl85": 0.05, "Cl86": 0.04}, "gap_eV": {"r²SCAN+rVV10": 1.99, "HSE06-D3(BJ)": 2.43}, "dipole_e_Å": -1.11}, {"state": "the surface after the step", "is": "a minimum", "energy_eV": -1.8, "lengths_Å": {"Si49–Cl85": 2.03, "Si58–Cl86": 2.03, "Cl85–Cl86": 3.11, "Si49–Si58": 3.71}, "bonded_neighbours_Å": {"Si49": "F73 1.62, Cl85 2.03, Si56 2.35, Si46 2.36", "Si58": "F82 1.62, Cl86 2.03, Si51 2.35, Si40 2.36", "Cl85": "Si49 2.03", "Cl86": "Si58 2.03"}, "hirshfeld_charges_e": {"Si49": 0.23, "Si58": 0.23, "Cl85": -0.03, "Cl86": -0.03}, "gap_eV": {"r²SCAN+rVV10": 1.99, "HSE06-D3(BJ)": 2.43}, "band_edges_from_the_vacuum_eV": {"r²SCAN+rVV10": {"highest_filled": -6.95, "lowest_empty": -4.96}, "HSE06-D3(BJ)": {"highest_filled": -7.31, "lowest_empty": -4.87}}, "dipole_e_Å": -1.18}]}, "structures": {"about": "Positions in Å of the reacting groups and the atoms that hold them, with the vacuum along +z. The minima and saddles are r²SCAN+rVV10's. The slab is periodic in its plane, so two bonded atoms may be printed a cell apart.", "the surface before the step": "Si40 7.69 6.79 12.96; Si46 5.77 2.72 12.96; Si49 5.77 4.09 14.88; Si51 9.61 4.09 14.89; Si56 3.84 5.43 14.88; Si58 7.69 5.43 14.88; F73 5.77 3.13 16.17; F82 7.69 6.38 16.17", "the surface after the step": "Si40 7.71 6.83 12.94; Si46 5.74 2.68 12.94; Si49 5.24 3.62 15.04; Si51 9.64 4.03 14.91; Si56 3.80 5.48 14.91; Si58 8.19 5.88 15.04; F73 4.10 2.60 15.55; F82 9.32 6.91 15.56; Cl85 6.66 3.19 16.43; Cl86 6.76 6.30 16.42"}, "run_times": ["r²SCAN+rVV10 relaxation in VASP, with the learned potential PET-MAD choosing the steps (84 atoms): 653 s on 16 vCPUs (AMD EPYC).", "r²SCAN+rVV10 single point in VASP, after a rough start in RPBE, 20 runs (84 to 86 atoms): 261 to 5,295 s each on 32 vCPUs (AMD EPYC, Intel Xeon).", "search for the step's paths with the learned potential PET-MAD and D3(BJ), 2 runs (86 atoms): 1,526 to 2,512 s each on 16 vCPUs (AMD EPYC).", "starts for a second search with the learned potential PET-MAD and D3(BJ), 2 runs (86 atoms): 174 to 193 s each on 8 vCPUs (AMD EPYC, Intel Xeon).", "searches for saddles and their ends with a learned potential, and not DFT, 2 runs (86 atoms): 153 to 212 s each on one shared H100.", "r²SCAN+rVV10 relaxation in VASP, with the learned potential PET-MAD choosing the steps, 8 runs (84 to 86 atoms): 404 to 1,584 s each on 32 vCPUs (AMD EPYC, Intel Xeon).", "r²SCAN+rVV10 relaxation of a molecule in VASP, with the learned potential PET-MAD choosing the steps (2 atoms): 92 s on 8 vCPUs (AMD EPYC).", "r²SCAN+rVV10 single point of a molecule in VASP, after a rough start in RPBE, 2 runs (2 atoms): 100 to 130 s each on 8 vCPUs (AMD EPYC).", "r²SCAN+rVV10 search for saddles and their ends in VASP, with the learned potential PET-MAD choosing the steps, 2 runs (86 atoms): 33,390 to 46,817 s each on 32 vCPUs (AMD EPYC).", "search for the lowest product with the learned potential PET-MAD and D3(BJ) (86 atoms): 186 s on 16 vCPUs (Intel Xeon).", "rev-vdW-DF2 single point of a molecule in VASP, after a rough start in RPBE (2 atoms): 137 s on 8 vCPUs (AMD EPYC).", "RPBE single point of a molecule in VASP, after a rough start in RPBE (2 atoms): 50 s on 8 vCPUs (AMD EPYC).", "HSE06-D3(BJ) single point of a molecule in VASP, after a rough start in RPBE (2 atoms): 31 s on 8 vCPUs (AMD EPYC).", "rev-vdW-DF2 single point in VASP, after a rough start in RPBE, 8 runs (84 to 86 atoms): 227 to 837 s each on 16 vCPUs (AMD EPYC, Intel Xeon).", "RPBE single point in VASP, after a rough start in RPBE, 8 runs (84 to 86 atoms): 195 to 864 s each on 16 vCPUs (AMD EPYC, Intel Xeon).", "HSE06-D3(BJ) single point in VASP, after a rough start in RPBE, 8 runs (84 to 86 atoms): 898 to 8,473 s each on 32 vCPUs (AMD EPYC, Intel Xeon).", "r²SCAN+rVV10 force constants by finite differences in VASP, 7 runs (84 to 86 atoms): 4,189 to 7,050 s each on 32 vCPUs (AMD EPYC, Intel Xeon).", "r²SCAN+rVV10 force constants by finite differences in VASP (2 atoms): 271 s on 8 vCPUs (AMD EPYC).", "single points on a second search's paths with the learned potential PET-MAD and D3(BJ) (86 atoms): 44 s on 4 vCPUs (Intel Xeon).", "search for open lines to the bond with the learned potential PET-MAD and D3(BJ) (86 atoms): 567 s on 16 vCPUs (AMD EPYC).", "r²SCAN+rVV10 search for a direct attack in VASP, with the learned potential PET-MAD choosing the steps (86 atoms): 5,997 s on 32 vCPUs (AMD EPYC).", "search for an intact product with the learned potential PET-MAD and D3(BJ) (86 atoms): 484 s on 16 vCPUs (AMD EPYC)."]}